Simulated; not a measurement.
{"formula": "MgHfIrIn", "space_group": "P4mm", "property": "electric field gradients and quadrupole couplings", "method": {"name": "r²SCAN", "program": "our DFT code", "known_error": "In our tests on 74 crystals, none a known magnet or with a U, 83 quadrupole couplings lay typically 10% from the measured ones, but small ones can be far off, and in four salts with nearly degenerate d orbitals Fe's Mössbauer splittings were mostly 1.6 to 3 times too large."}, "notes": ["The gradients are for atoms at rest. Vzz is the tensor's principal value of largest size. A coupling is the size of eQVzz/h, for the isotope's tabulated quadrupole moment Q (Stone, IAEA, INDC(NDS)-0833, 2021). The gradients are calculated with harder PAW data than usual, which can change the gradients at elements other than Ir by about a tenth.", "Spin–orbit coupling is left out, which can move the gradients at and beside Hf, Ir and In. In our tests it moved some heavy elements' by next to nothing, and Bi's in Bi₂Se₃ by over half.", "The gradient at Ir is less sure than the known error says. In our repeats of gradients over 0.3 × 10²¹ V/m² that passed our other checks, our DFT code's and VASP's sizes differed by over a quarter at 17 of 48 sites of Ni and 12 of 44 of Ir, against 4% of all others.", "The gradients are those of the magnetic state, whose order, uneven filling of the orbitals or slight distortion can give a site a gradient or an asymmetry that the structure's symmetry forbids. Where it makes a site's atoms differ, the largest is given. An NQR line leaves out the hyperfine field of that order, which would split it."], "caution": "Some of these results are doubtful; see the notes after them.", "values": {"sites": {"Mg": {"Vzz_1e21_V_per_m2": 0.64, "asymmetry": 0.0, "isotope": "25Mg", "quadrupole_coupling_size_MHz": 3.1, "highest_NQR_line_MHz": 0.931}, "Hf": {"Vzz_1e21_V_per_m2": 13.2, "asymmetry": 0.0, "isotope": "177Hf", "quadrupole_coupling_size_MHz": 1075, "highest_NQR_line_MHz": 230}, "In": {"Vzz_1e21_V_per_m2": -1.04, "asymmetry": 0.0, "isotope": "115In", "quadrupole_coupling_size_MHz": 19.4, "highest_NQR_line_MHz": 3.23}}}, "structure": {"cell": {"a": 3.152, "c": 7.587}, "sites": [["Mg", "1a", 0, 0, 0], ["Hf", "1a", 0, 0, 0.4258], ["Ir", "1b", 0.5, 0.5, 0.2154], ["In", "1b", 0.5, 0.5, 0.7167]], "relaxed_in": "r²SCAN", "starting_structure": "a calculated one from the Alexandria database"}, "ground_state": {"method": "r²SCAN", "program": "our DFT code", "energy_above_hull_meV_per_atom": 59, "magnetic_order": "ferromagnetic", "kind_of_order_is_decided_in_this_method": false}, "notes_on_the_results": {"notes": ["By Löwdin's projections, Ir's d orbitals hold 8.20 electrons, and dxy + dx²−y² − (dxz + dyz)/2 − dz² is −0.14, with z along the axis of Vzz. These counts move charge from anions to cations, so they compare only between sites with like neighbours, and to about 0.03 electron. A positive imbalance makes Vzz more positive, but uneven p orbitals, which aren't counted, often outweigh it.", "At Mg, Hf and In, a coarser mesh of k-points may change the gradient by up to a quarter, or by 0.04 × 10²¹ V/m² where it is small.", "The remaining notes are on the crystal's structure and ground state.", "The magnetic order is undecided, since the lowest states are too close to rank with confidence. DFT often gives a metal weak moments that the real one lacks, so this one's may not be real."]}, "run_times": {"this_property": ["Our DFT code, r²SCAN single point with electric field gradients, 2 runs (4 atoms, spin-polarised, 800 eV cutoff): 2.6 min (5,054 k-points) and 6.6 min (12,960 k-points) on 16 vCPUs (AMD EPYC).", "Our DFT code, r²SCAN single point (4 atoms, 2,700 k-points, spin-polarised): 2.1 min on 4 vCPUs (AMD EPYC).", "Together these used 2.6 vCPU-hours."]}}